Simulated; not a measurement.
{"formula": "BiScSe3", "space_group": "R3m", "property": "one free layer's structure and bands, and the energy to peel it off the crystal", "method": {"name": "r²SCAN+rVV10", "program": "dft", "known_error": "In our tests its exfoliation energies lay within the wide scatter of measurements for three crystals and 35% under the one measurement for a fourth, the gaps of 11 monolayers were on average a fifth narrower than tunnelling spectra give on a substrate (which itself narrows them), and the ionisation energies of three dichalcogenides were within 0.15 eV of the usual values on a substrate, so that with the narrow gaps their affinities came out 0.4 to 0.6 eV too large, while wide-gap BN's ionisation energy was 1.5 eV too small."}, "notes": ["A layer's two faces differ, and the crystal's layers all point one way, so the free layer's energy includes that of the field across it, which the crystal lacks.", "The layer is polar, so its ionisation energies and affinities are for its lower face and then its upper one, by the heights in its structure.", "The layer's values leave out spin–orbit coupling, which can narrow a gap by up to about 1 eV, and move its edges, where they have Bi states.", "The shortest contact between the crystal's layers is Se–Se.", "The layer was relaxed with about 14 Å of vacuum between its images, keeping its symmetry, and wasn't tested for distortions or unstable vibrations. Its cell is converged to about 0.3% by its stress, with any steps made between relaxations in fixed cells.", "The space group and the ground state are the bulk crystal's, as are the sizes of the errors in the later notes, though their warnings about the method hold for the layer too.", "The remaining notes are on the crystal's structure and ground state.", "Without spin–orbit coupling, the gap in r²SCAN+rVV10 of a compound of Pb, Bi or Po can be far wider than the real one, as it is in PbTe and Bi₂Te₃.", "With spin–orbit coupling a gap in r²SCAN+rVV10 is usually too narrow, so it needn't be nearer the real one than the gap without."], "caution": "Some of these results are doubtful; see the notes after them.", "values": {"exfoliation_energy_meV_per_Å2": 21.3, "exfoliation_energy_meV_per_atom": 59, "layer_band_gap_eV": 1.83, "layer_gap_is_direct": false, "layer_least_direct_gap_eV": 2.05, "layer_valence_top_at": "a point 0.2 of the way from Γ to K", "layer_conduction_bottom_at": "Γ", "layer_ionisation_energy_eV": [5.65, 6.81], "layer_electron_affinity_eV": [3.83, 4.98], "layer_step_in_vacuum_level_eV": 1.16, "layer_magnetic_order": "none", "layer_thickness_between_outermost_nuclei_Å": 6.61, "layer_strain_when_freed_percent": 0.2, "layer_spacing_in_the_crystal_Å": 9.6, "shortest_contact_between_layers_Å": 3.73}, "structure": {"free_layer": {"layer_group_in_its_standard_setting": "p3m1", "cell": {"a": 3.996, "b": 3.996, "gamma": 120.0}, "columns": ["element", "x", "y", "height_Å"], "atoms": [["Sc", 0.0, 0.0, 2.055], ["Bi", 0.3333, 0.6667, -1.698], ["Se", 0.0, 0.0, -3.306], ["Se", 0.6667, 0.3333, 0.34], ["Se", 0.3333, 0.6667, 3.306]], "relaxed_in": "r²SCAN+rVV10"}, "bulk_crystal": {"cell": {"a": 3.987, "c": 28.801}, "sites": [["Sc", "3a", 0, 0, 0], ["Bi", "3a", 0, 0, 0.2025], ["Se", "3a", 0, 0, 0.3784], ["Se", "3a", 0, 0, 0.6088], ["Se", "3a", 0, 0, 0.8137]], "relaxed_in": "r²SCAN+rVV10", "starting_structure": "a guess, made by putting other elements into a structure that a learned potential had relaxed, and scaling its cell"}}, "ground_state": {"method": "r²SCAN+rVV10", "program": "dft", "energy_above_hull_meV_per_atom": 42, "magnetic_order": "none"}, "notes_on_the_results": {"notes": ["Where the edges lie is less sure than the gap, since other valleys may come close.", "The layer's gap in HSE06 isn't given, since that is set up only for a layer with a gap of its own whose two faces' vacuum levels differ by under 0.5 eV.", "In the DFT code's r²SCAN+rVV10, with no dipole correction, the layer's gap is 0.98 eV with spin–orbit coupling and 1.84 eV without. Without the dipole correction, the field of the layer's images can move both these results, so neither can be set against the 1.83 eV that it has with that correction.", "The gap with spin–orbit coupling isn't given as a value, since its run lacks a dipole correction."]}, "run_times": {"this_property": ["r²SCAN+rVV10 single point, 8 runs (5 atoms): from 5 s to 10 s (both of those: 108 k-points) on 4 vCPUs (AMD EPYC), summing to 55 s.", "r²SCAN+rVV10 relaxation in a fixed cell, 3 runs (5 atoms, 36 k-points, cell with vacuum): from 8 s (5 steps) to 10 s (6 steps) on 4 vCPUs (AMD EPYC), summing to 27 s.", "r²SCAN+rVV10 single point with band energies, 8 runs (5 atoms, 36 k-points, cell with vacuum): from 9 s (bands at 12 k-points) to 17 s (bands at 51 k-points) on 4 vCPUs (AMD EPYC), summing to 1.7 min.", "r²SCAN+rVV10+SOC single point with band energies (5 atoms, 25 k-points, bands at 12 k-points, cell with vacuum): 20 s on 4 vCPUs (AMD EPYC).", "r²SCAN+rVV10+SOC single point with band energies (5 atoms, 25 k-points, with a search for the band edges over many further k-points, cell with vacuum): 8 s on 16 vCPUs (AMD EPYC).", "Together these used 16 vCPU-minutes."]}}